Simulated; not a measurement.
{"formula": "LiF", "space_group": "Fm-3m", "property": "the electronic and static permittivities, Born charges and optical vibrations at Γ", "method": {"name": "the dielectric response, starting from the crystal as relaxed in r²SCANh", "program": "our DFT code", "run_in": "r²SCANh", "as_run": ["Our DFT code calculated the response to a field and the vibrations at Γ by perturbation theory in r²SCANh, for the relaxed crystal."], "by_quantity": ["birefringence: r²SCANh, of the electrons alone, at long wavelengths; in size", "refractive index: r²SCANh, of the electrons alone, at long wavelengths"], "in_general": "Perturbation theory gives the electronic permittivity and, except in most magnets, the Born charges. Where it can't take the ground state's functional, another stands in. Harmonic vibrations give the ions' part. Against measurements, r²SCAN's electronic permittivity was typically 5% off (HSE06's 2%), at worst 31% high or 66% low, and the top frequency 3%. Across 120 crystals, r²SCAN's static permittivity was typically 4% off below 20, and 21% above. Our DFT code gives the electrons' response and force constants. A repeat uses VASP. Our own scripts take slopes where runs give only forces or Berry phases, impose symmetry and sum rules, find the modes, and apply Gonze and Lee's formulas."}, "notes": ["Our DFT code calculated the response to a field and the vibrations at Γ by perturbation theory in r²SCANh, for the relaxed crystal."], "values": {"electronic_permittivity": 1.97, "static_permittivity": 8.4, "refractive_index": 1.403, "birefringence": 0, "lowest_optical_vibration_at_Γ_in_cm⁻¹": 322, "highest_vibration_at_Γ_without_the_longitudinal_shift_in_cm⁻¹": 322, "highest_vibration_at_Γ_with_the_longitudinal_shift_in_cm⁻¹": 667}, "structure": {"cell": {"a": 3.977}, "sites": [["Li", "4a", 0, 0, 0], ["F", "4b", 0.5, 0.5, 0.5]], "relaxed_in": "r²SCANh", "starting_structure": "a measured one from the Crystallography Open Database"}, "notes_on_the_results": {"notes": ["Electronic permittivity ε∞, with the ions held: 1.97. Well below the gap and above the vibrations, the mean gives a refractive index of 1.403.", "Born charges in e, as means over directions: Li +1.04, F −1.04.", "Static permittivity, with the ions free and the cell held: 8.42. The ions' part comes from the vibration at 322 cm⁻¹, whose kinetic energy is 73% Li and 27% F.", "Optical vibrations at Γ, without the longitudinal shift, in cm⁻¹: 322* (×3). Those marked * are infrared-active. With the field that a long polar wave brings, the highest frequency in any direction is 667 cm⁻¹."]}, "run_times": {"this_calculation": ["Our DFT code, r²SCANh DFPT Γ-point phonons with their ground state (2 atoms, 8×8×8 k-mesh): 45 s on 16 vCPUs (Intel Xeon).", "Our DFT code, r²SCANh single point (2 atoms, 5×5×5 k-mesh): 2 s on 16 vCPUs (Intel Xeon).", "Our DFT code, r²SCANh DFPT permittivity and Born charges with their ground state (2 atoms, 5×5×5 k-mesh): 6 s on 16 vCPUs (Intel Xeon).", "Together these used 14 vCPU-minutes."]}}